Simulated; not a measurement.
{"formula": "KGeSb", "space_group": "R3m", "property": "effective masses", "method": {"name": "r²SCAN+rVV10 without spin–orbit coupling or phonons, as the bare bands' conductivity masses, averaged over each edge's carriers at 300 K", "program": "The DFT code and BoltzTraP2 26.3.1", "known_error": "In our tests against HSE06 with spin–orbit coupling, r²SCAN's mean masses were 8% off for the electrons of 12 semiconductors and 13% off for the holes of nine, which were mostly too light."}, "notes": ["A carrier's mass is the harmonic mean over directions.", "The distance to the next band is the least at one k-point, among the states within 0.1 eV of the edge.", "Spin–orbit coupling on its heavy atoms can change the masses markedly.", "Coordinates of k are in the reciprocal axes of the conventional cell.", "The remaining notes are on the crystal's structure and ground state.", "Without spin–orbit coupling, a narrow gap in r²SCAN+rVV10 of a compound of Sb, Te, Hg or Tl can be too wide as well as too narrow."], "structure": {"cell": {"a": 4.121, "c": 19.283}, "sites": [["K", "3a", 0, 0, 0], ["Ge", "3a", 0, 0, 0.2064], ["Sb", "3a", 0, 0, 0.8047]], "relaxed_in": "r²SCAN+rVV10", "starting_structure": "a calculated one from the Alexandria database"}, "values": {"electron_mass_mₑ": 0.28, "electron_masses_by_direction_mₑ": {"in the ab plane": 0.22, "along c": 0.62}, "electron_density_of_states_mass_mₑ": 1.1, "effective_density_of_conduction_states_at_300_K_per_cm3": 2.8e+19, "conduction_bottom_at": "near k = (0.34, 0, 0.24)", "distance_to_the_next_conduction_band_eV": 1.24, "hole_mass_mₑ": 0.34, "hole_masses_by_direction_mₑ": {"in the ab plane": 1.4, "along c": 0.14}, "hole_density_of_states_mass_mₑ": 0.99, "effective_density_of_valence_states_at_300_K_per_cm3": 2.5e+19, "valence_top_at": "near k = (0.03, 0.02, 1.5)", "distance_to_the_next_valence_band_eV": 0.47}, "ground_state": {"method": "r²SCAN+rVV10", "program": "dft", "energy_above_hull_meV_per_atom": 38, "magnetic_order": "none"}, "run_times": {"this_property": ["r²SCAN+rVV10 single point with band energies, 6 runs (3 atoms, 256 k-points): from 7 s (bands at 2 k-points) to 25 s (bands at 248 k-points) on 4 vCPUs (Intel Xeon), summing to 80 s.", "BoltzTraP2, band interpolation and Boltzmann transport (3 atoms, 2 bands, 542 irreducible k-points): 5 s on 4 vCPUs (AMD EPYC).", "Together these used 5.7 vCPU-minutes."]}}